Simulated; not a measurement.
{"formula": "ThOSe", "space_group": "P4/nmm", "property": "Seebeck coefficient against doping and temperature", "of": {"carriers": "electrons"}, "method": {"name": "Boltzmann equation at a constant relaxation time, on HSE06's bands with spin–orbit coupling, as our own script fitted them to its levels and r²SCAN's", "program": "The DFT code and BoltzTraP2 26.3.1", "known_error": "In our only tests with gaps over 1 eV in r²SCAN, on three oxides and TiCoSb, whose gaps reach 2.2 eV, it fell short of all 14 measured coefficients, typically by a third."}, "notes": ["BoltzTraP2 interpolated the bands from 94 k-points that symmetry leaves distinct, and misses further points near the edges by about 1 meV.", "Each mass is that of one parabolic band with as many electrons and the same conductivity or Seebeck coefficient.", "The values without an axis are for grains of all orientations side by side.", "While one sign of carrier conducts, the coefficient depends on how the relaxation time changes with energy, and not on its length. The second set of values has scattering in proportion to the density of states, which in doped crystals missed measurements by more, nearly always falling short, and sometimes had the wrong sign.", "The highest power factor is sought among the dopings of 10¹⁷ to 10²¹ per cm³ that give the coefficient the carriers' own sign, and leave the Fermi level within 0.5 eV of the gap.", "Doping only moves the Fermi level in the static crystal's bands, which is crude at 10²¹ per cm³. Phonon drag and polarons are left out, and whether the crystal can be so doped or so heated isn't calculated.", "The remaining notes are on the crystal's structure and ground state.", "The gap in r²SCAN is typically 20 to 30% too narrow, by our tests.", "With spin–orbit coupling a gap in r²SCAN is usually too narrow, so it needn't be nearer the real one than the gap without."], "caution": "Some of these results are doubtful; see the notes after them.", "values": {"net_doping_per_cm3": [1e+18, 1e+19, 1e+20, 1e+21], "seebeck_coefficient_microvolt_per_K": {"300 K": [-394, -204, -62, null], "600 K": [-482, -287, -115, null], "900 K": [-535, -338, -156, null]}, "seebeck_coefficient_with_scattering_by_density_of_states_microvolt_per_K": {"300 K": [-346, -163, -39, null], "600 K": [-435, -241, -79, null], "900 K": [-486, -290, -114, null]}, "seebeck_coefficient_by_axis_microvolt_per_K": {"a": {"300 K": [-394, -204, -62, null], "600 K": [-482, -287, -115, null], "900 K": [-535, -338, -156, null]}, "c": {"300 K": [-393, -203, -63, null], "600 K": [-482, -287, -115, null], "900 K": [-534, -337, -154, null]}}, "conductivity_over_relaxation_time_1e18_per_ohm_m_s": {"300 K": [0.067, 0.67, 6.4, null], "600 K": [0.066, 0.66, 6.3, null], "900 K": [0.064, 0.64, 6.2, null]}, "conductivity_over_relaxation_time_by_axis_1e18_per_ohm_m_s": {"a": {"300 K": [0.085, 0.85, 8.2, null], "600 K": [0.083, 0.83, 8.0, null], "900 K": [0.081, 0.81, 7.9, null]}, "c": {"300 K": [0.031, 0.31, 3.0, null], "600 K": [0.031, 0.31, 3.0, null], "900 K": [0.03, 0.3, 2.9, null]}}, "undoped_seebeck_coefficient_microvolt_per_K": {"900 K": -130}, "undoped_seebeck_coefficient_with_scattering_by_density_of_states_microvolt_per_K": {"900 K": -256}, "undoped_seebeck_coefficient_by_axis_microvolt_per_K": {"a": {"900 K": -157}, "c": {"900 K": -4}}, "undoped_conductivity_over_relaxation_time_1e18_per_ohm_m_s": {"900 K": 0.0008}, "undoped_conductivity_over_relaxation_time_by_axis_1e18_per_ohm_m_s": {"a": {"900 K": 0.00099}, "c": {"900 K": 0.00042}}, "undoped_carriers_of_each_sign_per_cm3": {"900 K": 7200000000000000.0}, "fermi_level_above_the_conduction_band_bottom_eV": {"300 K": [-0.05, 0.02, 0.17, null], "600 K": [-0.16, -0.03, 0.15, null], "900 K": [-0.29, -0.1, 0.13, null]}, "conductivity_mass_in_electron_masses": {"300 K": [0.42, 0.42, 0.44, null], "600 K": [0.43, 0.43, 0.44, null], "900 K": [0.44, 0.44, 0.45, null]}, "seebeck_mass_in_electron_masses": {"300 K": [0.46, 0.46, 0.45, null], "600 K": [0.46, 0.46, 0.46, null], "900 K": [0.46, 0.46, 0.46, null]}, "highest_power_factor_over_relaxation_time_1e10_W_per_m_K2_s": {"300 K": 3.1, "600 K": 8.5, "900 K": 15}, "doping_at_that_power_factor_per_cm3": {"300 K": 3e+19, "600 K": 7e+19, "900 K": 1e+20}, "seebeck_coefficient_at_that_power_factor_microvolt_per_K": {"300 K": -134, "600 K": -137, "900 K": -135}, "gap_of_these_bands_eV": 1.36}, "structure": {"origin_choice": 2, "cell": {"a": 4.038, "c": 7.071}, "sites": [["Th", "2c", 0.25, 0.25, 0.1876], ["O", "2a", 0.75, 0.25, 0], ["Se", "2c", 0.25, 0.25, 0.6384]], "relaxed_in": "r²SCAN", "starting_structure": "a measured one from the Crystallography Open Database"}, "ground_state": {"method": "r²SCAN", "program": "dft", "energy_above_hull_meV_per_atom": 0, "magnetic_order": "none"}, "notes_on_the_results": {"notes": ["The bands are r²SCAN's, corrected by a fit to HSE06's own levels at 43 k-points. Near the edges the fit misses a point that is left out of it by about 3 meV, on average.", "The bands have a gap of 1.36 eV, against a gap of 1.03 eV in r²SCAN with spin–orbit coupling. HSE06 places f bands only roughly, so these results would be unreliable if the narrow f bands of Th lay near a band edge, which this calculation doesn't tell.", "Within 0.3 eV of their bottom, the conduction bands have minima at Γ (one valley).", "The undoped values hang on the gap, and the coefficient above all on the assumption that electrons and holes have the same relaxation time. At 900 K they hold only for a perfect crystal, since a real one's defects can outnumber so few carriers. At 300 and 600 K the gap is too wide for the sums to give them.", "A null Seebeck coefficient at one doping is where the Fermi level would lie over 0.5 eV beyond the gap, which wasn't calculated."]}, "run_times": {"this_property": ["r²SCAN+SOC single point with band energies, 2 runs (6 atoms, 72 k-points): 5 s (bands at 48 k-points) and 8 s (bands at 50 k-points) on 16 vCPUs.", "r²SCAN+SOC single point with band energies, 2 runs (6 atoms, 72 k-points): 17 s (bands at 12 k-points) and 20 s (bands at 24 k-points) on 4 vCPUs (Intel Xeon).", "Gaussian-process model of a hybrid's correction to the bands, 3 runs: 1 s each on 4 vCPUs (AMD EPYC), summing to 3 s.", "HSE06+SOC single point with band energies, 2 runs (6 atoms, 75 k-points, light settings): 90 s (bands at 13 k-points) and 2.4 min (bands at 18 k-points) on 16 vCPUs (Intel Xeon).", "BoltzTraP2, band interpolation and Boltzmann transport (6 atoms, 5 bands, 94 irreducible k-points): 3 s on 4 vCPUs (AMD EPYC).", "BoltzTraP2, band interpolation and search for valleys (6 atoms, 5 bands, 94 irreducible k-points): 2 s on 4 vCPUs (AMD EPYC).", "Together these used 69 vCPU-minutes."]}}